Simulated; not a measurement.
{"property": "binding energies and charge levels of a defect pair", "host": "α-quartz SiO₂", "formula": "SiO2", "space_group": "P3_221", "defect": "S on a site of O next to an interstitial H", "symbol": "S_O–H_i", "method": "The defects' values and the gaps are calculated by DFT, and not measured. The main ones are the hybrid HSE06's, with PBE0's and r²SCAN's beside them where those were obtained. The program is the DFT code, a plane-wave PAW code, at 420 eV, with one mean-value k-point in each supercell. In every functional the cell is held at r²SCAN's lattice, and the host's sites and the distances between them are r²SCAN's. At each charge r²SCAN relaxed many starts in the small cell (sites, bonds made or broken, spins and random moves), and the best of those in the main cell. HSE06 then relaxed the best few at the charges that might be stable, with further starts where a carrier might settle on one atom. PBE0, whose gap is wider, relaxed HSE06's lowest states again. Charged cells have Kumagai and Oba's correction (Phys. Rev. B 89, 195205), by our own code, with the static permittivity. Band edges are the perfect crystal's in the same functional, a hybrid's from a coarse mesh plus r²SCAN's change to a fine one, and they aren't shifted to the measured gap. As a check of the size, r²SCAN's lowest structures were relaxed again in the large cell. There is no spin–orbit coupling, dispersion term or vibrational energy. Each run's spin is collinear and fixed. Open shells with no net spin were tried only on dangling bonds in a covalent crystal, or where some moments had turned over by themselves. Holes on separate anions were mostly tried only with parallel spins, so their net spin is undecided.", "known_error": "Against 60 measured levels of pairs, most of them in Si and none a deep one in an oxide, this method's HSE06 missed by 0.09 eV on average and by at most 0.42, so close levels or spins may be in the wrong order, and 14 of the 60 came out metastable or at or beyond a band's edge. Against 18 measured binding energies HSE06 missed by 0.21 eV on average and by at most 0.74, nearly always binding too strongly. Other functionals' values weren't checked against measurements. Levels in wide-gap oxides and nitrides are probably less sure, since they move with the share of exact exchange. The large cell moved about 95% of r²SCAN's levels and bindings by 0.09 eV or less, though it tends to move a layered host's further. Searching 61 defects again, with three times the random moves, found a lower state in HSE06 for 5 of them, by 0.2 to 0.5 eV, and at 7 of 183 stable charges.", "definitions": "The two parts are nearest neighbours of their kinds of site, and an interstitial lies beside its partner or on an atom beside it. A binding energy is the separate parts' energy less the pair's, so it's positive where they attract. At a fixed charge the parts share it in the cheapest way that their counted states allow, which may leave a hole (h⁺) or an electron (e⁻) to the crystal. At a given Fermi level each has its own stable charge, and electrons come and go at that level. A neutral defect is the lowest of its neutral state and its charged ones with their carriers given to the crystal, at the band's edge or self-trapped. Each charge has the lowest sites, shape and spin that were found for it, so a level may join states on unlike sites. Levels are thermodynamic. Stable charges, structures and unlabelled values are HSE06's. A level at or just beyond an edge is of a localised state, and may lie inside the real gap, above all where HSE06's is too narrow. Another functional's values are for the same charges, from its own valence band, and may lie outside its own gap. They're left out where no such state was obtained in it, or its lowest isn't counted. A state isn't counted if a carrier has over 30% of its weight spread on the far half of the atoms, so shallow, hydrogen-like levels are missing, and such a donor or acceptor shows as charged across the gap. Nor is one in which the host breaks down at an extreme charge, by joining its anions with more holes than the parts bring or by further atoms leaving their sites, though most that have a milder charge's shape do count, as do most pairs with v_O at +2. Such states weren't searched in full. A state's energy is its cell's less the perfect cell's, with its electrons exchanged at the valence band's top and no reservoir for its atoms. Its nearest atoms are in Å from its middle. An atom's moment is the spin in its share of the cell, which can be a neighbour's dangling bond's. A small v is a vacancy.", "notes_with_values_in_HSE06_unless_they_name_another_method": ["Some of these results are doubtful; see the notes after them."], "band_gap_eV": {"HSE06": 7.78, "PBE0": 8.55, "r2SCAN": 6.6}, "binding_energies": {"at_fixed_charge": [{"reaction": "S_O(+1) + H_i(+1) → S_O–H_i(+2)", "binding_eV": {"HSE06": -1.03, "PBE0": -1.03, "r2SCAN": -0.99, "r2SCAN_in_the_large_cell": -0.93}}, {"reaction": "S_O(0) + H_i(+1) → S_O–H_i(+1)", "binding_eV": {"HSE06": 0.37, "PBE0": 0.37, "r2SCAN": 0.4, "r2SCAN_in_the_large_cell": 0.43}}, {"reaction": "S_O(0) + H_i(-1) → S_O–H_i(-1)", "binding_eV": {"HSE06": 0.57, "PBE0": 0.57, "r2SCAN": 0.57, "r2SCAN_in_the_large_cell": 0.63}}], "by_fermi_level_in_HSE06": [{"fermi_level": "the valence band's top", "reaction": "S_O(+2) + H_i(+1) + e⁻ → S_O–H_i(+2)", "doubt": "Undecided, since in HSE06 it would move by -0.7 eV with the rearranged states that aren't counted.", "binding_eV": {"HSE06": -1.07}}, {"fermi_level": "mid-gap", "reaction": "S_O(0) + H_i(+1) → S_O–H_i(+1)", "binding_eV": {"HSE06": 0.37}}, {"fermi_level": "the conduction band's bottom", "reaction": "S_O(0) + H_i(-1) → S_O–H_i(-1)", "binding_eV": {"HSE06": 0.57}}], "between_neutral_defects_in_HSE06": {"binding_eV": {"HSE06": 0.11}, "with_their_carriers_in_the_crystal": []}}, "stable_charges_in_HSE06": [2, 1, -1], "charge_transition_levels": [{"transition": "(+2/+1)", "above_valence_band_eV": {"HSE06": 0.15, "PBE0": 0.54, "r2SCAN": -0.62, "r2SCAN_in_the_large_cell": -0.59}, "below_conduction_band_in_HSE06_eV": 7.63}, {"transition": "(+1/-1)", "above_valence_band_eV": {"HSE06": 5.03, "PBE0": 5.42, "r2SCAN": 4.12, "r2SCAN_in_the_large_cell": 4.11}, "below_conduction_band_in_HSE06_eV": 2.76}], "levels_of_metastable_charges_between": [{"transition": "(+1/0)", "above_valence_band_eV": {"HSE06": 5.83, "r2SCAN": 4.82}, "below_conduction_band_in_HSE06_eV": 1.95}, {"transition": "(0/-1)", "above_valence_band_eV": {"HSE06": 4.22, "r2SCAN": 3.42}, "below_conduction_band_in_HSE06_eV": 3.56}], "parts_alone": {"S_O": {"stable_charges_in_HSE06": [2, 1, 0], "charge_transition_levels": [{"transition": "(+2/+1)", "above_valence_band_eV": {"HSE06": 0.05, "PBE0": 0.44, "r2SCAN": -0.95, "r2SCAN_in_the_large_cell": -1.18}, "below_conduction_band_in_HSE06_eV": 7.74}, {"transition": "(+1/0)", "above_valence_band_eV": {"HSE06": 1.55, "PBE0": 1.94, "r2SCAN": 0.78, "r2SCAN_in_the_large_cell": 0.77}, "below_conduction_band_in_HSE06_eV": 6.23}], "levels_at_or_just_beyond_an_edge_in_HSE06": [{"transition": "(0/-1)", "above_valence_band_eV": {"HSE06": 8.1, "PBE0": 8.5, "r2SCAN": 7.15, "r2SCAN_in_the_large_cell": 7.15}, "below_conduction_band_in_HSE06_eV": -0.31, "below_conduction_band_in_PBE0_eV": 0.05}]}, "H_i": {"stable_charges_in_HSE06": [1, -1], "charge_transition_levels": [{"transition": "(+1/-1)", "above_valence_band_eV": {"HSE06": 5.12, "PBE0": 5.52, "r2SCAN": 4.2, "r2SCAN_in_the_large_cell": 4.21}, "below_conduction_band_in_HSE06_eV": 2.66}], "levels_of_metastable_charges_between": [{"transition": "(+1/0)", "above_valence_band_eV": {"HSE06": 5.57, "PBE0": 5.96, "r2SCAN": 4.54, "r2SCAN_in_the_large_cell": 4.53}, "below_conduction_band_in_HSE06_eV": 2.21}, {"transition": "(0/-1)", "above_valence_band_eV": {"HSE06": 4.68, "PBE0": 5.08, "r2SCAN": 3.87, "r2SCAN_in_the_large_cell": 3.89}, "below_conduction_band_in_HSE06_eV": 3.11}]}}, "states": [{"method": "HSE06", "charge": 2, "stable_for_fermi_levels_eV": [0.0, 0.15], "net_spin_μB": 1, "structure": "One S lies 0.47 Å from a 2-fold site of O, with 1 H at 2.03 Å, 2 Si at 2.19 to 2.21 Å and 2 O at 2.79 to 2.83 Å. One H lies between the sites, with 1 O at 0.99 Å. Those two atoms are 2.03 Å apart. Its largest moments, in μB, are 0.80 on S.", "energy_eV": {"HSE06": -352.827}, "of_which_Kumagai_Oba_correction_eV": 1.614, "nearest_atoms": ["S 0.04 0.99 0.19", "H -0.04 -0.99 -0.19", "O -0.15 -1.98 -0.23", "Si -1.86 1.78 0.94", "Si 1.27 2.14 -1.25", "Si 1.02 -2.65 0.90"]}, {"method": "HSE06", "charge": 1, "stable_for_fermi_levels_eV": [0.15, 5.03], "net_spin_μB": 0, "structure": "One H lies between the sites, with 1 S at 1.36 Å and 1 O at 1.90 Å. One S lies 0.58 Å from a 2-fold site of O, with 1 H at 1.36 Å, 2 Si at 2.17 to 2.19 Å and 1 O at 2.79 Å. Those two atoms are 1.36 Å apart.", "energy_eV": {"HSE06": -352.675}, "of_which_Kumagai_Oba_correction_eV": 0.454, "nearest_atoms": ["H 0.47 -0.13 -0.47", "S -0.47 0.13 0.47", "O 2.09 -0.67 -1.31", "Si -0.34 -1.90 1.23", "Si -2.11 0.57 -0.92"], "next_state_found": {"method": "HSE06", "higher_by_eV": {"HSE06": 0.09}, "net_spin_μB": 0, "structure": "One S lies 0.57 Å from a 2-fold site of O, with 1 H at 1.85 Å and 2 Si at 2.10 to 2.12 Å. One H lies between the sites, with 1 O at 1.04 Å. Those two atoms are 1.85 Å apart."}}, {"method": "HSE06", "charge": 0, "stable_for_fermi_levels_eV": null, "net_spin_μB": 1, "structure": "One H lies between the sites, with 1 S at 2.21 Å, 7 O at 2.41 to 2.71 Å and 3 Si at 2.53 to 2.65 Å. One S lies 0.65 Å from a 2-fold site of O, with 2 Si at 2.08 to 2.09 Å and 1 H at 2.21 Å. Those two atoms are 2.21 Å apart. Its largest moments, in μB, are 0.72 on H and 0.15 on S.", "energy_eV": {"HSE06": -346.842}, "of_which_Kumagai_Oba_correction_eV": 0}, {"method": "HSE06", "charge": -1, "stable_for_fermi_levels_eV": [5.03, 7.78], "net_spin_μB": 0, "structure": "One S lies 0.49 Å from a 2-fold site of O, with 2 Si at 2.02 to 2.38 Å. One H lies between the sites, with 1 Si at 1.49 Å. Those two atoms are 3.87 Å apart.", "energy_eV": {"HSE06": -342.623}, "of_which_Kumagai_Oba_correction_eV": 0.278, "nearest_atoms": ["S 1.75 -0.58 -0.57", "H -1.75 0.58 0.57", "Si -0.41 0.19 0.06", "Si 2.78 0.31 -2.06", "O 0.32 1.25 1.06"], "next_state_found": {"method": "HSE06", "higher_by_eV": {"HSE06": 0.1}, "net_spin_μB": 0, "structure": "One H lies between the sites, with 1 Si at 1.47 Å. One S lies 0.51 Å from a 2-fold site of O, with 2 Si at 2.03 to 2.32 Å. Those two atoms are 3.79 Å apart."}}], "search": {"charges_tried": [-3, -2, -1, 0, 1, 2, 3], "r2SCAN_relaxations_in_the_small_cell": 424, "r2SCAN_relaxations_in_the_main_cell": 49, "HSE06_relaxations": 23}, "host_crystal": {"lattice": "relaxed in r²SCAN", "primitive_cell_Å": ["4.9208 0.0000 0.0000", "-2.4604 4.2615 0.0000", "0.0000 0.0000 5.4165"], "atoms_Å": ["Si 2.3079 0.0000 3.6110", "Si -1.1539 1.9987 1.8055", "Si 1.3064 2.2628 0.0000", "O -1.0889 3.1153 2.9720", "O 0.3069 1.7608 1.1665", "O 0.7820 3.6469 4.7775", "O 3.2424 0.6146 2.4444", "O 1.3715 1.1462 4.2499", "O 2.7673 2.5007 0.6389"], "static_permittivity_in_r2SCAN_xx_yy_zz": [4.4, 4.4, 4.6], "supercells": {"small": {"atoms": 72, "nearest_image_Å": 10.1}, "main": {"atoms": 144, "nearest_image_Å": 13, "matrix": [[-2, 1, 0], [-2, -3, 0], [2, 1, 2]], "k_point": [0.23, -0.23, -0.25]}, "large": {"atoms": 288, "nearest_image_Å": 16.9}}}, "notes_on_the_results": {"notes_with_values_in_HSE06_unless_they_name_another_method": ["S_O–H_i(+2) has a state in which atoms of the host have joined or left their sites, which isn't counted, whether the host or a guest holds the further holes. It would lie under the less positive charges for a Fermi level below 0.30 eV. The state that is given lies 0.15 eV above it.", "S_O(+2) moves, in r²SCAN, by +0.23 eV in the large cell, so its energy isn't converged with the size.", "As the cell gives it, S_O would also take the charge -2 within 0.3 eV of the conduction band. That isn't counted, as those electrons may be the host's own, and so may those of any level as near to that band.", "S_O(-2) has a state in which atoms of the host have left their sites to take the further electrons, which isn't counted. It would lie under the more positive charges for a Fermi level above 7.66 eV.", "S_O(+2) has a state in which atoms of the host have joined or left their sites, which isn't counted, whether the host or a guest holds the further holes. It would lie under the less positive charges for a Fermi level below 0.45 eV. The state that is given lies 0.40 eV above it.", "S_O(+3) has a state in which atoms of the host have joined or left their sites, which isn't counted, whether the host or a guest holds the further holes. It would lie under the less positive charges for a Fermi level below 0.45 eV.", "S_O(+4) has a state in which atoms of the host have joined or left their sites, which isn't counted, whether the host or a guest holds the further holes. It would lie under the less positive charges for a Fermi level below 0.17 eV."]}, "run_times": ["search of many r²SCAN relaxations, four at a time, in the small cell, 10 runs (72 to 73 atoms): 539 to 1,838 s each on 16 vCPUs (AMD EPYC).", "r²SCAN relaxation, in the main cell, 50 runs: 29 to 239 s each on 8 vCPUs (AMD EPYC, Intel Xeon).", "HSE06 band edges, in the primitive cell (9 atoms): 14 s on 32 vCPUs (AMD EPYC).", "r²SCAN band edges, in the primitive cell, 2 runs (9 atoms): 5 to 16 s each on 32 vCPUs (AMD EPYC).", "HSE06 relaxation, in the main cell, 24 runs: 5 to 21 s each on one H100.", "r²SCAN relaxation, in the large cell: 27 s on 32 vCPUs (AMD EPYC).", "r²SCAN relaxation, in the large cell, 3 runs: 6 to 10 s each on one H100.", "PBE0 relaxation, in the main cell, 4 runs: 5 to 7 s each on one H100.", "PBE0 band edges, in the primitive cell (9 atoms): 12 s on 32 vCPUs (AMD EPYC)."]}